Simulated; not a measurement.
{"formula": "Zr12Co6In", "space_group": "Im-3", "property": "orbital make-up of the electronic states", "method": {"name": "r²SCAN, with Löwdin's projections of the states", "program": "our DFT code", "known_error": "In our tests on 61 crystals, our DFT code and VASP agreed within 0.05 eV on a centre and 1 point on a share nine times in ten, but another choice of orbitals often changes a share by 10 to 60% of itself, and typically moves a centre by 0.1 eV, or by 0.3 for an early metal's d and 0.7 for a metal's p."}, "notes": ["Our DFT code projects the states on free atoms' orbitals, made orthogonal by Löwdin's method, and our own script averages over energy, so counts and shares are approximate.", "A shell's centre is the mean energy of the middle 80% of its filled states, over all its element's atoms, and its marks are the means around their 10% and 90% points. Its count includes its share of the bonds, so a formally empty shell has one too.", "Energies are from the Fermi level, and states are counted down to −12 eV, or −17 for Zr 4d, In 5s and In 5p. A shell may have gaps between its marks, so its centre is a mean and needn't be a level. Weight in a distant band can pull a mark far out, and the centre too.", "Densities of states are of both spins, and are converged to about 5%, except beside narrow peaks and in dips. Those at the Fermi level are averaged over about 0.1 eV, so beside a steep edge they take in its tail.", "The rest of the states lies in shells that aren't named, such as most elements' outer s, or in no orbital, as between the atoms. Most metals' empty p shells aren't projected on, so their neighbours' counts and shares take in part of that weight.", "These states are calculated without spin–orbit coupling, which would split In 5p.", "The remaining notes are on the crystal's structure and ground state.", "r²SCAN puts the magnetic metals Cr, Fe and Co too low in energy beside many of their compounds, so one that has been made can seem unstable, most of all where that element is among its competing phases."], "structure": {"cell": {"a": 9.009}, "sites": [["Zr", "24g", 0, 0.1862, 0.3037], ["Co", "12e", 0.1376, 0, 0.5], ["In", "2a", 0, 0, 0]], "relaxed_in": "r²SCAN", "starting_structure": "a calculated one from the Alexandria database"}, "values": {"filled_shells": {"Zr 4d": {"electrons_per_atom": 3.1, "centre_eV": -1.97, "lower_mark_eV": -3.6, "upper_mark_eV": -0.4}, "Co 3d": {"electrons_per_atom": 7.9, "centre_eV": -2.03, "lower_mark_eV": -3.2, "upper_mark_eV": -0.8}, "In 5s": {"electrons_per_atom": 1.2, "centre_eV": -6.23, "lower_mark_eV": -7.0, "upper_mark_eV": -3.0}, "In 5p": {"electrons_per_atom": 2.7, "centre_eV": -2.24, "lower_mark_eV": -4.1, "upper_mark_eV": -0.6}}, "states_at_the_fermi_level_per_eV_per_atom": 1.09, "mean_states_per_eV_per_atom_in_ranges_from_the_fermi_level": {"−1.5 to 0 eV": 1.06, "−0.3 to 0 eV": 0.71, "0 to 0.3 eV": 0.99, "0 to 1.5 eV": 1.02}, "shares_at_the_fermi_level_percent": {"Zr 4d": 67, "Co 3d": 17, "In 5p": 3, "the rest": 13}, "states_at_the_fermi_level_per_eV_per_atom_of_its_element": {"Zr 4d": 1.16, "Co 3d": 0.59, "In 5s": 0.04, "In 5p": 0.62}}, "ground_state": {"method": "r²SCAN", "program": "our DFT code", "energy_above_hull_meV_per_atom": 105, "magnetic_order": "none"}, "notes_on_the_results": {"notes": ["Within 1.5 eV of the Fermi level the density of states, per eV and atom and averaged over about 0.1 eV, is highest (1.53) at −0.60 eV. Within 1.5 eV of the Fermi level it is lowest (0.39) at −0.30 eV."]}, "run_times": {"this_property": ["Our DFT code, r²SCAN single point with density of states (19 atoms, 6×6×6 k-mesh, 11×11×11 k-mesh for the density of states): 68 s on 16 vCPUs (Intel Xeon)."]}}